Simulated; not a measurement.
{"material": "In₀.₃₇₅Al₀.₆₂₅P/Ge on MgS(110)", "family": "junctions between semiconductors of different families", "design": {"substrate": "MgS", "face": "110", "first": "In0.375Al0.625P", "second": "Ge"}, "junction": "In₀.₃₇₅Al₀.₆₂₅P/Ge on MgS(110)", "substrate": "MgS", "face": "110", "method": "VASP. Each layer is strained to the substrate's lattice and relaxed in r²SCAN+rVV10. Its band edges are HSE06's, plus the shift that spin–orbit coupling gives the valence edge in r²SCAN. A superlattice of the two, relaxed in r²SCAN, lines them up. An alloy's conduction edge is the centre of its lowest unfolded valley. Its valence edge comes from the centre of its cell's three top levels, split again by the standard three-band formula, with its parents' calculated splitting under this strain and the cell's own strength of spin–orbit coupling.", "check_against_measurements": {"summary": "Against 14 measured junctions between families, the barrier for holes missed by 0.38 eV on average and by up to 0.75. Ten have germanium or its tin alloy as one side, six of them from one laboratory, and all ten steps came out too large in size. Only two join a III–V to a II–VI, and both came out about 0.2 eV too small. The other two, with silicon and copper chloride, came out 0.6 eV too small, and silicon-rich layers were left out of these rules after that was seen. Ten were measured on (001), where the offset depends on the interface's make-up, and all were calculated on (110). Barriers for electrons missed by 0.34 on average, their changes were no better than predicting none, and the gaps weren't scored.", "properties": {"barrier for holes": {"bar": "missed, with values 0.38 eV off on average against a bar of 0.34, though its error in a change is 0.17 where predicting no change has 0.49", "least_change_taken_as_resolved": "0.65 eV"}}, "failed": {"barrier for electrons": "an error in a change of 0.34 eV, against a bar of 0.17 and 0.33 for predicting no change"}}, "limits": "The atoms are at rest and the interfaces abrupt. Each layer is taken as coherent and uniform, whether or not it could be grown so. This method's gaps are mostly too small, by up to about 0.3 eV in cubic III–V compounds, 0.5 in cubic II–VI ones and 0.9 in ZnO, so it can close a narrow gap that is really open. Real interfaces between families mix and dope each other, which is left out. Against the centre of the top levels in cells of 256 atoms, in r²SCAN without spin–orbit coupling, an alloy's valence edge was mostly within 0.04 eV, but up to 0.12 too low in alloys of very unlike anions, whose highest, partly localised level lay up to 0.18 above it. The small cell also mixes the valleys, so the conduction edge can lie 0.3 eV above the cell's lowest level, and is then uncertain by about 0.1.", "definition": "A barrier is the step in energy that a carrier meets in passing from the first layer into the second, as the mean of the superlattice's two interfaces. For electrons it is the second layer's conduction edge less the first's, and for holes the first layer's valence edge less the second's.", "barriers_eV": {"HSE06": {"electrons": -0.088, "holes": -1.312}, "HSE06 with spin–orbit coupling": {"electrons": -0.088, "holes": -1.394}}, "alignment_as_calculated": "of type I, with both carriers in the second layer, though its smaller barrier is near enough to zero for the method's error to change the type", "first_layer": {"material": "In0.375Al0.625P", "cell": "one special quasirandom structure of 32 atoms", "unstrained_a_by_Vegards_law_A": 5.622, "mean_strain_in_plane_percent": 0.44, "strain_along_growth_axis_percent": -0.51, "mean_tensile_stress_in_plane_GPa": 0.9, "mean_bond_lengths_A": {"Al–P": 2.385, "In–P": 2.532}, "band_gap_eV": {"HSE06": 2.208, "HSE06 with spin–orbit coupling": 2.195}, "HSE06_valleys_above_conduction_edge_eV": {"X": [0.04, 0.04, 0.0], "Δ": [0.16, 0.16, 0.11], "Γ": [0.63], "L": [0.65, 0.65, 0.73, 0.74]}, "splitting_of_top_two_valence_bands_from_its_parents_under_this_strain_eV": 0.039, "small_cells_own_highest_level_above_the_valence_edge_eV": 0.08, "structure_before_relaxing": {"cell_A": [[7.986, 0.0, 0.0], [0.0, 11.294, 0.0], [0.0, 0.0, 7.93]], "symbols": ["In", "P", "In", "P", "Al", "P", "In", "P", "In", "P", "Al", "P", "In", "P", "Al", "P", "Al", "P", "Al", "P", "Al", "P", "Al", "P", "In", "P", "Al", "P", "Al", "P", "Al", "P"], "positions_A": [[0.0, 0.0, 0.991], [0.0, 1.412, 2.974], [1.997, 2.824, 2.974], [1.997, 4.235, 0.991], [0.0, 0.0, 4.956], [0.0, 1.412, 6.938], [1.997, 2.824, 6.938], [1.997, 4.235, 4.956], [0.0, 5.647, 0.991], [0.0, 7.059, 2.974], [1.997, 8.47, 2.974], [1.997, 9.882, 0.991], [0.0, 5.647, 4.956], [0.0, 7.059, 6.938], [1.997, 8.47, 6.938], [1.997, 9.882, 4.956], [3.993, 0.0, 0.991], [3.993, 1.412, 2.974], [5.99, 2.824, 2.974], [5.99, 4.235, 0.991], [3.993, 0.0, 4.956], [3.993, 1.412, 6.938], [5.99, 2.824, 6.938], [5.99, 4.235, 4.956], [3.993, 5.647, 0.991], [3.993, 7.059, 2.974], [5.99, 8.47, 2.974], [5.99, 9.882, 0.991], [3.993, 5.647, 4.956], [3.993, 7.059, 6.938], [5.99, 8.47, 6.938], [5.99, 9.882, 4.956]]}, "structure_after_relaxing": {"cell_A": [[7.986, 0.0, 0.0], [0.0, 11.294, 0.0], [0.0, 0.0, 7.91]], "symbols": ["In", "P", "In", "P", "Al", "P", "In", "P", "In", "P", "Al", "P", "In", "P", "Al", "P", "Al", "P", "Al", "P", "Al", "P", "Al", "P", "In", "P", "Al", "P", "Al", "P", "Al", "P"], "positions_A": [[-0.03, -0.058, 0.989], [-0.098, 1.388, 3.075], [2.031, 2.761, 3.003], [1.992, 4.241, 0.989], [-0.03, -0.047, 4.944], [-0.098, 1.388, 6.812], [2.031, 2.761, 6.885], [2.1, 4.356, 4.944], [-0.047, 5.695, 0.989], [-0.007, 7.269, 2.966], [2.031, 8.524, 2.997], [2.106, 9.825, 0.989], [-0.043, 5.695, 4.944], [-0.007, 7.269, 6.921], [2.031, 8.524, 6.89], [1.999, 9.934, 4.944], [4.024, -0.061, 0.989], [4.094, 1.277, 2.967], [5.956, 2.765, 2.997], [5.985, 4.06, 0.989], [4.025, -0.054, 4.944], [4.094, 1.277, 6.92], [5.956, 2.765, 6.89], [5.873, 4.174, 4.944], [4.033, 5.695, 0.989], [4.008, 7.155, 3.075], [5.962, 8.515, 2.998], [5.878, 9.775, 0.989], [4.025, 5.696, 4.944], [4.008, 7.155, 6.812], [5.962, 8.515, 6.89], [5.99, 9.886, 4.944]]}}, "second_layer": {"material": "Ge", "cell": "four atoms", "unstrained_a_by_Vegards_law_A": 5.65, "mean_strain_in_plane_percent": -0.05, "strain_along_growth_axis_percent": 0.03, "mean_tensile_stress_in_plane_GPa": -0.1, "mean_bond_lengths_A": {"Ge–Ge": 2.446}, "band_gap_eV": {"HSE06": 0.808, "HSE06 with spin–orbit coupling": 0.713}, "HSE06_valleys_above_conduction_edge_eV": {"L": [0.01, 0.01, 0.0, 0.0], "Γ": [0.09], "Δ": [0.24, 0.24, 0.23], "X": [0.44, 0.44, 0.43]}, "r2SCAN_splitting_of_top_two_valence_bands_eV": 0.003, "structure_before_relaxing": {"cell_A": [[3.993, 0.0, 0.0], [0.0, 5.647, 0.0], [0.0, 0.0, 3.996]], "symbols": ["Ge", "Ge", "Ge", "Ge"], "positions_A": [[0.0, 0.0, 0.999], [0.0, 1.412, 2.997], [1.997, 2.824, 2.997], [1.997, 4.235, 0.999]]}, "structure_after_relaxing": {"cell_A": [[3.993, 0.0, 0.0], [0.0, 5.647, 0.0], [0.0, 0.0, 3.996]], "symbols": ["Ge", "Ge", "Ge", "Ge"], "positions_A": [[0.0, 0.0, 0.999], [0.0, 1.412, 2.997], [1.997, 2.824, 2.997], [1.997, 4.235, 0.999]]}}, "superlattice_before_relaxing": {"cell_A": [[7.986, 0.0, 0.0], [0.0, 11.294, 0.0], [0.0, 0.0, 31.806]], "symbols": ["In", "P", "In", "P", "Al", "P", "In", "P", "In", "P", "Al", "P", "In", "P", "Al", "P", "Al", "P", "Al", "P", "Al", "P", "Al", "P", "In", "P", "Al", "P", "Al", "P", "Al", "P", "In", "P", "In", "P", "Al", "P", "In", "P", "In", "P", "Al", "P", "In", "P", "Al", "P", "Al", "P", "Al", "P", "Al", "P", "Al", "P", "In", "P", "Al", "P", "Al", "P", "Al", "P", "Ge", "Ge", "Ge", "Ge", "Ge", "Ge", "Ge", "Ge", "Ge", "Ge", "Ge", "Ge", "Ge", "Ge", "Ge", "Ge", "Ge", "Ge", "Ge", "Ge", "Ge", "Ge", "Ge", "Ge", "Ge", "Ge", "Ge", "Ge", "Ge", "Ge", "Ge", "Ge", "Ge", "Ge", "Ge", "Ge", "Ge", "Ge", "Ge", "Ge", "Ge", "Ge", "Ge", "Ge", "Ge", "Ge", "Ge", "Ge", "Ge", "Ge", "Ge", "Ge", "Ge", "Ge", "Ge", "Ge", "Ge", "Ge", "Ge", "Ge", "Ge", "Ge", "Ge", "Ge"], "positions_A": [[7.956, 11.236, 0.989], [7.888, 1.388, 3.075], [2.031, 2.761, 3.003], [1.992, 4.241, 0.989], [7.956, 11.247, 4.944], [7.888, 1.388, 6.812], [2.031, 2.761, 6.885], [2.1, 4.356, 4.944], [7.939, 5.695, 0.989], [7.979, 7.269, 2.966], [2.031, 8.524, 2.997], [2.106, 9.825, 0.989], [7.943, 5.695, 4.944], [7.979, 7.269, 6.921], [2.031, 8.524, 6.89], [1.999, 9.934, 4.944], [4.024, 11.233, 0.989], [4.094, 1.277, 2.967], [5.956, 2.765, 2.997], [5.985, 4.06, 0.989], [4.025, 11.24, 4.944], [4.094, 1.277, 6.92], [5.956, 2.765, 6.89], [5.873, 4.174, 4.944], [4.033, 5.695, 0.989], [4.008, 7.155, 3.075], [5.962, 8.515, 2.998], [5.878, 9.775, 0.989], [4.025, 5.696, 4.944], [4.008, 7.155, 6.812], [5.962, 8.515, 6.89], [5.99, 9.886, 4.944], [7.956, 11.236, 8.899], [7.888, 1.388, 10.985], [2.031, 2.761, 10.913], [1.992, 4.241, 8.899], [7.956, 11.247, 12.854], [7.888, 1.388, 14.722], [2.031, 2.761, 14.794], [2.1, 4.356, 12.854], [7.939, 5.695, 8.899], [7.979, 7.269, 10.876], [2.031, 8.524, 10.907], [2.106, 9.825, 8.899], [7.943, 5.695, 12.854], [7.979, 7.269, 14.831], [2.031, 8.524, 14.8], [1.999, 9.934, 12.854], [4.024, 11.233, 8.899], [4.094, 1.277, 10.877], [5.956, 2.765, 10.907], [5.985, 4.06, 8.899], [4.025, 11.24, 12.854], [4.094, 1.277, 14.83], [5.956, 2.765, 14.8], [5.873, 4.174, 12.854], [4.033, 5.695, 8.899], [4.008, 7.155, 10.985], [5.962, 8.515, 10.908], [5.878, 9.775, 8.899], [4.025, 5.696, 12.854], [4.008, 7.155, 14.722], [5.962, 8.515, 14.8], [5.99, 9.886, 12.854], [7.986, 0.0, 16.819], [7.986, 1.412, 18.817], [1.997, 2.824, 18.817], [1.997, 4.235, 16.819], [7.986, 0.0, 20.815], [7.986, 1.412, 22.814], [1.997, 2.824, 22.814], [1.997, 4.235, 20.815], [7.986, 0.0, 24.812], [7.986, 1.412, 26.81], [1.997, 2.824, 26.81], [1.997, 4.235, 24.812], [7.986, 0.0, 28.808], [7.986, 1.412, 30.806], [1.997, 2.824, 30.806], [1.997, 4.235, 28.808], [7.986, 5.647, 16.819], [7.986, 7.059, 18.817], [1.997, 8.47, 18.817], [1.997, 9.882, 16.819], [7.986, 5.647, 20.815], [7.986, 7.059, 22.814], [1.997, 8.47, 22.814], [1.997, 9.882, 20.815], [7.986, 5.647, 24.812], [7.986, 7.059, 26.81], [1.997, 8.47, 26.81], [1.997, 9.882, 24.812], [7.986, 5.647, 28.808], [7.986, 7.059, 30.806], [1.997, 8.47, 30.806], [1.997, 9.882, 28.808], [3.993, 0.0, 16.819], [3.993, 1.412, 18.817], [5.99, 2.824, 18.817], [5.99, 4.235, 16.819], [3.993, 0.0, 20.815], [3.993, 1.412, 22.814], [5.99, 2.824, 22.814], [5.99, 4.235, 20.815], [3.993, 0.0, 24.812], [3.993, 1.412, 26.81], [5.99, 2.824, 26.81], [5.99, 4.235, 24.812], [3.993, 0.0, 28.808], [3.993, 1.412, 30.806], [5.99, 2.824, 30.806], [5.99, 4.235, 28.808], [3.993, 5.647, 16.819], [3.993, 7.059, 18.817], [5.99, 8.47, 18.817], [5.99, 9.882, 16.819], [3.993, 5.647, 20.815], [3.993, 7.059, 22.814], [5.99, 8.47, 22.814], [5.99, 9.882, 20.815], [3.993, 5.647, 24.812], [3.993, 7.059, 26.81], [5.99, 8.47, 26.81], [5.99, 9.882, 24.812], [3.993, 5.647, 28.808], [3.993, 7.059, 30.806], [5.99, 8.47, 30.806], [5.99, 9.882, 28.808]]}, "superlattice_after_relaxing": {"cell_A": [[7.986, 0.0, 0.0], [0.0, 11.294, 0.0], [0.0, 0.0, 31.806]], "symbols": ["In", "P", "In", "P", "Al", "P", "In", "P", "In", "P", "Al", "P", "In", "P", "Al", "P", "Al", "P", "Al", "P", "Al", "P", "Al", "P", "In", "P", "Al", "P", "Al", "P", "Al", "P", "In", "P", "In", "P", "Al", "P", "In", "P", "In", "P", "Al", "P", "In", "P", "Al", "P", "Al", "P", "Al", "P", "Al", "P", "Al", "P", "In", "P", "Al", "P", "Al", "P", "Al", "P", "Ge", "Ge", "Ge", "Ge", "Ge", "Ge", "Ge", "Ge", "Ge", "Ge", "Ge", "Ge", "Ge", "Ge", "Ge", "Ge", "Ge", "Ge", "Ge", "Ge", "Ge", "Ge", "Ge", "Ge", "Ge", "Ge", "Ge", "Ge", "Ge", "Ge", "Ge", "Ge", "Ge", "Ge", "Ge", "Ge", "Ge", "Ge", "Ge", "Ge", "Ge", "Ge", "Ge", "Ge", "Ge", "Ge", "Ge", "Ge", "Ge", "Ge", "Ge", "Ge", "Ge", "Ge", "Ge", "Ge", "Ge", "Ge", "Ge", "Ge", "Ge", "Ge", "Ge", "Ge"], "positions_A": [[7.973, 11.205, 1.011], [7.888, 1.264, 3.154], [2.032, 2.615, 2.973], [1.998, 4.085, 0.925], [7.955, 11.11, 4.997], [7.888, 1.258, 6.857], [2.03, 2.637, 6.867], [2.1, 4.228, 4.911], [7.955, 5.588, 0.98], [7.984, 7.137, 2.986], [2.027, 8.384, 3.04], [2.09, 9.746, 1.067], [7.942, 5.566, 4.966], [7.98, 7.132, 6.951], [2.028, 8.388, 6.91], [1.998, 9.803, 4.976], [4.008, 11.159, 1.041], [4.096, 1.142, 3.043], [5.958, 2.618, 3.056], [5.987, 3.986, 1.102], [4.026, 11.097, 4.996], [4.094, 1.152, 6.951], [5.957, 2.635, 6.906], [5.87, 4.055, 4.974], [4.022, 5.596, 1.02], [4.004, 7.032, 3.124], [5.965, 8.38, 3.003], [5.896, 9.725, 1.022], [4.022, 5.572, 4.98], [4.005, 7.02, 6.854], [5.964, 8.377, 6.903], [5.992, 9.747, 4.957], [7.957, 11.108, 8.943], [7.887, 1.259, 11.037], [2.033, 2.626, 10.914], [1.992, 4.105, 8.896], [7.955, 11.109, 12.903], [7.895, 1.273, 14.782], [2.009, 2.726, 14.864], [2.097, 4.23, 12.844], [7.941, 5.564, 8.933], [7.979, 7.144, 10.912], [2.029, 8.396, 10.9], [2.105, 9.697, 8.904], [7.944, 5.559, 12.885], [7.983, 7.103, 14.908], [2.017, 8.406, 14.773], [1.996, 9.799, 12.83], [4.024, 11.101, 8.917], [4.096, 1.141, 10.891], [5.956, 2.63, 10.891], [5.986, 3.932, 8.902], [4.024, 11.101, 12.864], [4.081, 1.247, 14.773], [5.971, 2.699, 14.753], [5.875, 4.059, 12.797], [4.03, 5.564, 8.941], [4.006, 7.034, 11.027], [5.962, 8.388, 10.905], [5.879, 9.647, 8.903], [4.02, 5.563, 12.89], [4.001, 7.017, 14.796], [5.972, 8.4, 14.809], [5.991, 9.744, 12.849], [7.969, 0.043, 16.799], [7.984, 1.549, 18.751], [1.994, 2.972, 18.835], [1.993, 4.373, 16.852], [7.989, 0.141, 20.763], [7.988, 1.543, 22.772], [1.998, 2.955, 22.822], [1.996, 4.361, 20.834], [7.985, 0.134, 24.771], [7.988, 1.549, 26.762], [1.995, 2.966, 26.801], [1.997, 4.377, 24.806], [7.988, 0.144, 28.753], [7.99, 1.501, 30.764], [2.023, 2.867, 30.746], [2.003, 4.37, 28.806], [7.958, 5.749, 16.84], [7.978, 7.202, 18.808], [1.996, 8.614, 18.782], [2.005, 9.936, 16.722], [7.988, 5.777, 20.794], [7.985, 7.2, 22.782], [1.999, 8.611, 22.8], [1.998, 10.015, 20.791], [7.985, 5.786, 24.773], [7.985, 7.182, 26.772], [1.995, 8.599, 26.824], [1.997, 10.014, 24.814], [7.987, 5.786, 28.77], [7.977, 7.184, 30.756], [2.014, 8.564, 30.81], [2.001, 10.03, 28.828], [4.009, 0.049, 16.812], [3.996, 1.561, 18.758], [5.993, 2.978, 18.774], [5.99, 4.275, 16.695], [3.991, 0.143, 20.768], [3.992, 1.541, 22.784], [5.989, 2.955, 22.803], [5.991, 4.362, 20.796], [3.995, 0.135, 24.792], [3.991, 1.555, 26.788], [5.992, 2.964, 26.828], [5.99, 4.369, 24.81], [3.991, 0.155, 28.789], [3.99, 1.409, 30.881], [5.965, 2.863, 30.823], [5.983, 4.37, 28.855], [4.019, 5.743, 16.801], [4.001, 7.203, 18.776], [5.99, 8.617, 18.827], [5.981, 9.909, 16.767], [3.992, 5.775, 20.769], [3.995, 7.195, 22.766], [5.988, 8.613, 22.806], [5.989, 10.029, 20.812], [3.995, 5.787, 24.765], [3.995, 7.192, 26.762], [5.992, 8.602, 26.818], [5.99, 10.014, 24.814], [3.992, 5.785, 28.749], [4.003, 7.151, 30.751], [5.973, 8.571, 30.765], [5.985, 10.044, 28.805]]}, "run_times": ["r²SCAN+rVV10 relaxation of a strained layer in VASP, 2 runs (4 to 32 atoms): 59 to 1,237 s each on 16 vCPUs (Intel Xeon).", "r²SCAN and HSE06 levels of a strained layer in VASP, 2 runs (4 to 32 atoms): 213 to 655 s each on 16 vCPUs (AMD EPYC).", "r²SCAN levels of a strained layer, without and with spin–orbit coupling, in VASP, 2 runs (4 to 32 atoms): 56 to 377 s each on 16 vCPUs (AMD EPYC, Intel Xeon).", "r²SCAN relaxation of the superlattice in VASP (128 atoms): 2,687 s on 60 vCPUs (AMD EPYC)."]}